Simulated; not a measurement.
{"formula": "BaGa4Se7", "space_group": "Pc", "property": "the gap and the moments in HISS, a hybrid with two range separations", "method": {"name": "a middle-range hybrid, starting from the crystal as relaxed in r²SCAN+rVV10", "program": "dft", "run_in": "HISS", "in_general": "HISS has exact exchange only at middle range (Lucero et al., 2012). Spin–orbit coupling and zero-point motion are left out. Allowing for those, in our tests it usually beat HSE06 in main-group semiconductors above 1.5 eV (tetrahedral ones mostly within 0.3), copper and silver halides, and wide-gap ionic crystals, though there it stays too narrow. Narrower gaps were too wide, and transition-metal oxides' by up to 3 eV. The DFT code gives the levels and the moments, and our own scripts find the band edges among them.", "caveats": ["The authors of HISS fitted its three parameters partly to the band gaps of a small set of solids, and this crystal may have been among them."]}, "notes": ["The DFT code calculated the crystal as relaxed in r²SCAN+rVV10, with no atom moved, in HISS, which has exact exchange only at middle range, on PBE: at most 36%, where two electrons are 0.8 Å apart, and none where they meet or are far apart."], "values": {"band_gap_by_HISS_in_eV": 3.0, "excess_of_the_least_direct_gap_over_the_band_gap_by_HISS_in_eV": 0}, "structure": {"cell": {"a": 7.648, "b": 6.523, "c": 14.711, "beta": 121.09}, "sites": [["Ba", "2a", 0, 0.1457, 0], ["Ga", "2a", 0.0737, 0.3431, 0.3194], ["Ga", "2a", 0.3287, 0.1359, 0.8219], ["Ga", "2a", 0.558, 0.3351, 0.3059], ["Ga", "2a", 0.5669, 0.4896, 0.0471], ["Se", "2a", 0.2387, 0.3928, 0.5048], ["Se", "2a", 0.2366, 0.481, 0.7373], ["Se", "2a", 0.4673, 0.0097, 0.2231], ["Se", "2a", 0.5622, 0.1339, 0.0082], ["Se", "2a", 0.7492, 0.4696, 0.7429], ["Se", "2a", 0.7826, 0.3514, 0.4929], ["Se", "2a", 0.9968, 0.0041, 0.7672]], "relaxed_in": "r²SCAN+rVV10", "starting_structure": "a measured one from the Crystallography Open Database"}, "notes_on_the_results": {"notes": ["Band gap (HISS): 3.00 eV, direct, at Γ. r²SCAN+rVV10's own gap is 2.12 eV, and direct."]}, "run_times": {"this_calculation": ["HISS single point with band energies (24 atoms, 18 k-points, bands at 7 k-points): 7.5 min on 32 vCPUs (Intel Xeon)."]}}